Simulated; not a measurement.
{"formula": "SrMgPd", "space_group": "P-62m", "property": "optical response and colour of a metal", "method": {"name": "r²SCAN", "program": "dft", "known_error": "In our tests on 21 metals, its reflectance near 633 nm missed the measured one by 4 percentage points in the median, but by 19 to 28 in copper, TiN and AuAl₂, and in an earlier test by 38 in VN."}, "notes": ["The spectrum is that of independent particles, without local fields or spin–orbit coupling. The free electrons' damping isn't calculated, but taken as 0.1 eV. The transitions between bands are smeared by 0.1 eV, and their lifetimes, which would smooth peaks and dips, are left out.", "A reflectance is a flat surface's at normal incidence, and the colour is that of its mirror reflection in daylight. They and ε are means over polarisations. The film is free-standing and has that mean ε, and the sunlight is AM1.5G. The sphere is far smaller than the wavelength, and a value for a range is a mean over photon energy. The dip is the lowest clear local minimum from 390 to 750 nm, and its place is only rough.", "The lowest plasmon is taken as the first energy at which ε₁ rises through zero with an ε₂ under 2, or under 5 if that zero is sharp. The strongest peak of energy loss can lie far higher."], "caution": "The crystal's structure or ground state is in some doubt; see the notes after the results.", "structure": {"cell": {"a": 7.702, "c": 4.369}, "sites": [["Sr", "3f", 0.4166, 0, 0], ["Mg", "3g", 0.7644, 0, 0.5], ["Pd", "1a", 0, 0, 0], ["Pd", "2d", "1/3", "2/3", 0.5]], "relaxed_in": "r²SCAN", "starting_structure": "a calculated one from the Open Quantum Materials Database"}, "values": {"unscreened_plasma_energy_of_free_electrons_eV": 3.9, "polarisation_of_plasmon_and_onset": "none, as they are those of the mean ε", "lowest_plasmon_eV": 7.57, "interband_onset_eV": null, "reflectance_percent": {"450 nm": 45, "550 nm": 61, "633 nm": 74, "650 nm": 75}, "permittivity_at_633_nm": {"ε1": -11, "ε2": 7.6}, "dip_in_reflectance": {"wavelength_nm": 400, "reflectance_percent": 42}, "interband_ε2": {"0.5 eV": 41, "0.75 eV": 60, "1 eV": 41, "1.25 eV": 37, "1.5 eV": 18, "2 eV": 6.9, "3 eV": 6.6, "5 eV": 2.4}, "plasmonic_quality_−ε1/ε2_at_633_nm": 1.5, "colour_CIELAB": {"L*": 83, "a*": 2, "b*": 16, "C*": 16}, "sunlight_absorbed_by_an_opaque_piece_percent": 33, "daylight_through_a_10_nm_film_percent": 48, "width_of_hyperbolic_range_eV": 0.0, "absorption_of_a_small_sphere_in_water_um2_per_um3": {"400 to 700 nm": 35, "700 to 1350 nm": 4.3}, "mean_interband_ε2_from_800_to_2500_nm": 42}, "ground_state": {"method": "r²SCAN", "program": "dft", "energy_above_hull_meV_per_atom": 19, "magnetic_order": "none"}, "notes_on_the_results": {"notes": ["The free electrons' plasma energy is 3.90 eV (3.9 across c and 4.0 along c). The mean ε₁ first rises through zero at 0.53 eV, but with an ε₂ of 56 that is too damped to count as a plasmon. The lowest zero that is sharp, or has little loss, is the plasmon at 7.57 eV. By axis, the lowest plasmons are: 7.50 eV (a zero at 0.49 eV is too damped) across c and 7.70 eV (a zero at 2.71 eV is too damped) along c.", "Up to 8 eV, the mean ε₂ of the transitions between bands has local peaks of 66 at 0.7 eV, 7.3 at 3.4 eV and 2.6 at 5.8 eV. It is already over 1 at 0.3 eV, the lowest energy that is looked at, so no onset is given. A clear window, in which it stays under 1 just above the plasmon, is looked for only where the plasmon lies under 5 eV.", "At 633 nm, depending on the polarisation, it reflects 77% across c and 68% along c, a contrast of 9 points.", "The absorption of a small sphere of it in water has no strong, clear peak between 0.5 and 5 eV, but rises to 154 μm² per μm³ by 5 eV. The sphere's plasmon needs ε₁ near −3.5 and a small ε₂.", "From 2.71 eV to 3.06 eV, ε₁ is negative for one polarisation and positive for another, and that is the widest of several such stretches. But to count as hyperbolic it has to be larger in size than ε₂ in both, and no such range is 0.05 eV wide. Within that stretch it comes nearest at 2.88 eV, where ε is −2.8 + 5.3i across c and 1.2 + 8.3i along c.", "The remaining notes are on the crystal's structure and ground state.", "The crystal lies 19 meV per atom above another structure of this formula, one built by analogy with a form of SrMgPt, in space group Pnma."]}, "run_times": {"this_property": ["r²SCAN single point with independent-particle optics (9 atoms, 360 k-points, 152 bands, k·p interpolation between the k-points): 2.5 min on 4 vCPUs (Intel Xeon)."]}}